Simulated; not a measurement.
{"title": "Dissociative adsorption, on bare wurtzite ZnO(10-10): InMe₃ dissociates at its bond to Me", "sort": "dissociative adsorption", "process": "Steps of this sort occur in chemical vapour and atomic layer deposition. These molecules and this surface are one of many combinations that were calculated for comparison, and need not be a working process.", "equation": "InMe₃ → InMe₂* + Me*", "notation": "A star marks what is bound to the surface. Me is methyl.", "surface": "bare wurtzite ZnO(10-10)", "molecules": ["InMe₃, trimethylindium (TMIn)"], "series": [{"series": "on several surfaces: InMe₃ dissociates at its bond to Me", "what_changes": "the surface", "here": "bare wurtzite ZnO(10-10)"}, {"series": "on bare wurtzite ZnO(10-10): MMe₃ dissociates at its bond to Me", "what_changes": "the central atom M", "here": "In"}, {"series": "on bare wurtzite ZnO(10-10): InMe₃ loses one Me after another, the first as it arrives from the gas", "what_changes": "the number of ligands already lost", "here": 0}], "method": {"slab": "The slab was cut from the bulk crystal, with 4 bilayers, of which the lowest 2 are held. Its back is bare and relaxed. The cell has r²SCAN+rVV10's own lattice constants. For this record DFT relaxed all but the 64 held atoms of the slab's 128 (Zn₆₄O₆₄), in a periodic cell of 12.90 by 10.39 Å at 90° (1.34 nm²) that is 27.5 Å high.", "dft": "Plane-wave PAW DFT in our DFT code, with a cutoff of 540 eV (around which the plane waves fade out), the Γ point alone, Gaussian smearing of 0.01 eV and a dipole correction. Each gas is one molecule in a box, at the same cutoff. Structures were converged on r²SCAN+rVV10's own forces, to 0.03 eV/Å unless a doubt says otherwise, by our optimiser, in which a learned potential only chooses the next point. Each energy is then a single point with a search for lower electronic states, magnetic ones included. The values in HSE06-D3(BJ), rev-vdW-DF2, RPBE and ωB97M-V are such single points on r²SCAN+rVV10's structures, and not those methods' own minima or saddles. RPBE has no dispersion term, so can put a state that dispersion binds, as it does a large adsorbed molecule, far too high.", "search": "Paths were searched with the potential PET-MAD (PET-MAD-S 1.6, learned from r²SCAN without spin), with D3(BJ) added. From 8 choices of reacting atoms it relaxed 223 poses with the bonds half made, tried to climb from 32 of them to saddles, and drove the bonds from 20 other starts, and found 17 paths, repeats included. The choices were of these sorts: with the molecule's In brought to an O atom bonded to three Zn, and its C to a Zn atom bonded to three O, across the bond between those; with the molecule's In brought to an O atom bonded to three Zn, and its C to a Zn atom bonded to three O; with the molecule's In brought to an O atom bonded to four Zn, and its C to a Zn atom bonded to three O, across the bond between those. A second learned potential made 159 further searches for saddles and relaxed 200 poses of the adsorbed gas. 4 of the lowest paths were then tried in DFT. The record gives one that runs downhill from the gas if there is one, and otherwise the lowest, preferring those without side reactions. Each saddle has a negative curvature in DFT, and was followed down on both sides. A lower path, or another reaction altogether, may exist. Any barrier between the gas and the path's start wasn't searched for in DFT.", "zero_point_terms": "They are harmonic, from the vibrations of 15 atoms at and around the reacting bonds, with all the others held. Each is for r²SCAN+rVV10's own states, and needn't suit a method whose value is between others. None is given for a value whose free molecule isn't wholly among those atoms.", "warnings": "The optimiser's points go through the program's interface for dynamics, which can warn of a trajectory's energy whenever the search jumps to an unrelated structure. A real change of electronic state at a given structure shows against its single point, and is then listed as a doubt."}, "known_errors": ["This sort of step missed our check against measurements. Against 2 measured activation energies of water's and methanol's sticking on Si(001), with zero-point terms added, r²SCAN+rVV10 was off by 0.45 eV on average (123% of their mean size), and too low in each. On the same structures the error was 0.27 eV (74%) in HSE06-D3(BJ), 0.33 eV (92%) in rev-vdW-DF2, 0.15 eV (40%) in RPBE. An apparent activation energy of sticking is only a rough measure of the saddle's energy from the gas. No precursor was checked.", "In 97 random steps of this kind, searched with one potential, a second search with twice the tries found a path more than 0.1 eV lower, or one with no barrier, in 16, where barriers averaged 0.9 eV. Three slower ones hadn't ended, and neither search can find a mechanism that wasn't among its routes.", "On our structures, mostly of non-metals, VASP's single points repeated 133 of r²SCAN+rVV10's barriers to 0.008 eV on average (1% of their mean size), and 159 reaction energies to 0.012 eV (1%). A finer k-mesh moved such values by under 0.01 eV on average (under 1%), and by 0.17 eV at most.", "Energies are electronic ones, extrapolated to no smearing, with no zero-point, thermal or entropy terms and no spin–orbit coupling. They hold for this slab and coverage, and the slab's size wasn't varied for this case."], "reacting_bonds": {"site_and_mechanism": "with the molecule's In brought to an O atom bonded to three Zn, and its C to a Zn atom bonded to three O", "bonds_to_form": ["In129–O128", "C130–Zn114"], "bonds_to_break": ["In129–C130"]}, "outcome": "One saddle was found on the path.", "values": [{"quantity": "barrier"}, {"quantity": "saddle's energy from the gas"}, {"quantity": "reverse barrier"}, {"quantity": "adsorption energy", "definition": "The energy of the adsorbed complex less that of the reactants apart. It's negative where the gas binds, before it reacts. Only places near the reacting sites were searched.", "eV": {"r²SCAN+rVV10": -1.92, "HSE06-D3(BJ)": -1.94, "rev-vdW-DF2": -1.64, "RPBE": -0.66, "ωB97M-V": -1.85}, "agreement": "The slab's 4 methods with dispersion agree on the sign, and span 0.30 eV, or 16% of r²SCAN+rVV10's value. RPBE, without dispersion, has the same sign as r²SCAN+rVV10."}, {"quantity": "reaction energy", "definition": "The energy of the path's end less that of the reactants apart. It's negative where the step releases energy. The product is the minimum in which this path ends, and may not be the lowest.", "eV": {"r²SCAN+rVV10": -2.08, "HSE06-D3(BJ)": -1.94, "rev-vdW-DF2": -1.73, "RPBE": -0.58, "ωB97M-V": -1.99}, "agreement": "The slab's 4 methods with dispersion agree on the sign, and span 0.35 eV, or 17% of r²SCAN+rVV10's value. RPBE, without dispersion, has the same sign as r²SCAN+rVV10."}], "notes": ["A separate search over sites and conformers found no product of this equation alone that lies more than 0.05 eV below this path's.", "In the potential, 6 of the 17 paths that were found reached the product with no saddle."], "states": {"about": "All of these are r²SCAN+rVV10's, unless a key names another method. An atom's number is its place in the cell, and a bonded neighbour is any atom within about 1.3 times the sum of the covalent radii, which at a saddle can be a mere contact. Energies count from the surface before the step, with any arriving gas far away. An imaginary wavenumber is from DFT's curvature along a direction that the optimiser's model gave, so its size is a lower limit. Stiff vibrations are the harmonic ones above 1300 cm⁻¹, of the atoms around the reacting bonds alone. A slab's gap and edges are those of the whole thin slab at its k-points, surface states and underside included, so they aren't the material's own. Where a molecule has no bound empty level, its LUMO is a state of its box. The dipole is the whole cell's, and is positive where its positive end is on top.", "in_order": [{"state": "the surface before the step", "is": "a minimum", "bonded_neighbours_Å": {"Zn114": "O122 1.84, O106 1.91, O108 1.91", "O128": "Zn120 1.84, Zn98 1.91, Zn104 1.91"}, "bader_charges_e": {"Zn114": 1.25, "O128": -1.24}, "gap_eV": {"r²SCAN+rVV10": 1.26, "HSE06-D3(BJ)": 2.55}, "band_edges_from_the_vacuum_eV": {"r²SCAN+rVV10": {"highest_filled": -5.89, "lowest_empty": -4.63}, "HSE06-D3(BJ)": {"highest_filled": -6.7, "lowest_empty": -4.15}}, "dipole_e_Å": -0.01}, {"state": "the arriving gas", "is": "a molecule of InC₃H₉", "lengths_Å": {"In129–C130": 2.17}, "stiff_vibrations_per_cm": [1450, 1453, 3035, 3106, 3128], "bonded_neighbours_Å": {"In129": "C130 2.17, C134 2.17, C138 2.17", "C130": "H133 1.09, H132 1.09, H131 1.09, In129 2.17"}, "bader_charges_e": {"In129": 1.23, "C130": -0.38}, "homo_lumo_gap_eV": {"r²SCAN+rVV10": 4.75, "HSE06-D3(BJ)": 5.39}}, {"state": "the adsorbed complex", "is": "a minimum off the path, the lowest that was found with the gas whole, which may lie at another site", "energy_eV": -1.92, "lengths_Å": {"In129–C130": 2.15, "C134–Zn113": 2.04, "In129–O121": 2.17}, "stiff_vibrations_per_cm": [1447, 1470, 3021, 3106, 3123], "bonded_neighbours_Å": {"Zn113": "O105 1.99, O107 2.00, O121 2.05, C134 2.04", "O121": "Zn97 1.94, Zn99 1.94, Zn113 2.05, In129 2.17", "In129": "C130 2.15, C138 2.15, C134 2.60, O121 2.17", "C130": "H133 1.09, H131 1.09, H132 1.09, In129 2.15", "C134": "H137 1.09, H136 1.09, H135 1.10, Zn113 2.04, In129 2.60"}, "bader_charges_e": {"Zn113": 1.16, "O121": -1.3, "In129": 1.36, "C130": -0.4, "C134": -0.5, "sum over the atoms from the gas": 0.2}, "gap_eV": {"r²SCAN+rVV10": 1.3, "HSE06-D3(BJ)": 2.59}, "dipole_e_Å": 0.19, "other_bonds_since_the_reactants": "Zn113–C134 and O121–In129 formed"}, {"state": "the path's start", "is": "a minimum", "energy_eV": -1.67, "lengths_Å": {"In129–O128": 2.25, "C130–Zn114": 3.11, "In129–C130": 2.19}}, {"state": "the saddle", "is": "a saddle", "energy_eV": -1.32, "lengths_Å": {"In129–O128": 2.22, "C130–Zn114": 2.18, "In129–C130": 2.45}, "angles_deg": {"C130–In129–O128": 89, "In129–C130–Zn114": 123}, "imaginary_wavenumber_per_cm": 335, "stiff_vibrations_per_cm": [1335, 1414, 2986, 3188, 3231], "bonded_neighbours_Å": {"Zn114": "O122 1.95, O108 1.98, O106 2.04, C130 2.18", "O128": "Zn120 1.91, Zn104 1.97, Zn98 1.99, In129 2.22", "In129": "C138 2.16, C134 2.16, C130 2.45, O128 2.22", "C130": "H132 1.08, H131 1.08, H133 1.09, Zn114 2.18, In129 2.45"}, "bader_charges_e": {"Zn114": 1.21, "O128": -1.29, "In129": 1.33, "C130": -0.55, "sum over the atoms from the gas": 0.17}, "gap_eV": {"r²SCAN+rVV10": 1.28, "HSE06-D3(BJ)": 2.19}, "dipole_e_Å": 0.3}, {"state": "the path's end", "is": "a minimum", "energy_eV": -2.08, "lengths_Å": {"In129–O128": 2.27, "C130–Zn114": 1.97, "In129–C130": 3.64}, "stiff_vibrations_per_cm": [1438, 1453, 2995, 3063, 3102], "bonded_neighbours_Å": {"Zn114": "C130 1.97, O108 2.04, O106 2.04, O122 2.06", "O128": "Zn120 1.91, Zn104 1.97, Zn98 2.00, In129 2.27", "In129": "C134 2.16, C138 2.16, O122 2.21, O128 2.27", "C130": "H131 1.09, H133 1.09, H132 1.10, Zn114 1.97"}, "bader_charges_e": {"Zn114": 1.09, "O128": -1.29, "In129": 1.44, "C130": -0.34, "sum over the atoms from the gas": 0.28}, "gap_eV": {"r²SCAN+rVV10": 1.25, "HSE06-D3(BJ)": 2.16}, "dipole_e_Å": 0.21, "other_bonds_since_the_reactants": "O122–In129 formed"}]}, "structures": {"about": "Positions in Å of the reacting groups and the atoms that hold them, with the vacuum along +z. The slab is periodic in its plane, so two bonded atoms may be printed a cell apart. The minima and saddles are r²SCAN+rVV10's.", "the path's start": "Zn98 0.00 10.38 14.43; Zn104 -3.22 10.38 14.43; O106 0.05 7.12 14.33; O108 3.20 7.15 14.39; Zn114 1.60 7.98 15.07; Zn120 -1.61 7.79 14.91; O122 1.60 9.82 15.28; O128 -1.61 9.65 15.27; In129 -1.60 9.58 17.52; C130 0.23 8.41 17.82; H131 0.19 7.50 17.20; H132 0.32 8.07 18.85; H133 1.11 9.00 17.56; C134 -3.44 8.41 17.82; H135 -4.32 9.01 17.55; H136 -3.54 8.07 18.85; H137 -3.40 7.51 17.20; C138 -1.60 11.79 17.45; H139 -1.59 12.40 18.35; H140 -0.68 11.99 16.88; H141 -2.52 12.00 16.89", "the saddle": "Zn98 0.03 10.34 14.40; Zn104 -3.22 10.38 14.47; O106 0.07 7.15 14.30; O108 3.15 7.16 14.46; Zn114 1.59 7.85 15.46; Zn120 -1.60 7.82 14.81; O122 1.62 9.79 15.21; O128 -1.60 9.65 15.32; In129 -1.51 9.50 17.54; C130 0.46 8.05 17.31; H131 -0.24 7.32 16.92; H132 0.91 7.81 18.26; H133 0.68 9.02 16.87; C134 -3.17 8.17 17.92; H135 -4.10 8.70 17.67; H136 -3.20 7.86 18.96; H137 -3.08 7.27 17.31; C138 -0.96 11.57 17.86; H139 -0.73 11.83 18.89; H140 -0.07 11.77 17.24; H141 -1.78 12.20 17.53", "the path's end": "Zn98 0.06 10.37 14.19; Zn104 -3.20 10.39 14.52; O106 0.08 7.21 14.40; O108 3.21 7.16 14.31; Zn114 1.69 7.67 15.58; Zn120 -1.55 7.95 15.00; O122 1.44 9.71 15.39; O128 -1.49 9.83 15.33; In129 -0.01 9.96 17.04; C130 2.23 7.11 17.39; H131 1.54 6.38 17.80; H132 3.22 6.63 17.35; H133 2.31 7.95 18.09; C134 -0.87 8.19 17.93; H135 -1.91 8.41 18.16; H136 -0.35 7.91 18.85; H137 -0.81 7.32 17.28; C138 0.47 11.98 17.61; H139 0.46 12.12 18.69; H140 1.49 12.20 17.27; H141 -0.22 12.72 17.19"}, "run_times": ["search for the step's paths with the learned potential PET-MAD and D3(BJ) (141 atoms): 3,825 s on 16 vCPUs (AMD EPYC).", "first guesses at the step's saddles with the learned potential PET-MAD and D3(BJ) (141 atoms): 357 s on 16 vCPUs (Intel Xeon).", "searches for saddles and their ends with a learned potential, and not DFT, 3 runs (141 atoms): 24 to 131 s each on one shared H100.", "turning groups about their bonds, with no energies: 4 s on 4 vCPUs (AMD EPYC).", "relaxations with a learned potential, and not DFT, 2 runs (141 atoms): 36 to 59 s each on one shared H100.", "checks of the proposed structures with the learned potential PET-MAD and D3(BJ), 2 runs (141 atoms): 18 to 127 s each on 8 vCPUs (Intel Xeon).", "r²SCAN+rVV10 relaxation in our DFT code, with the learned potential PET-MAD choosing the steps, 8 runs (128 to 141 atoms): 35 to 245 s each on 16 vCPUs (AMD EPYC, Intel Xeon).", "r²SCAN+rVV10 single point in our DFT code, with a search for lower electronic states, 11 runs (128 to 141 atoms): 58 to 171 s each on 16 vCPUs (AMD EPYC, Intel Xeon, Intel Xeon 6975P-C).", "r²SCAN+rVV10 relaxation of a molecule in our DFT code, with the learned potential PET-MAD choosing the steps (13 atoms): 21 s on 8 vCPUs (AMD EPYC).", "r²SCAN+rVV10 single point of a molecule in our DFT code, with a search for lower electronic states (13 atoms): 23 s on 8 vCPUs (AMD EPYC).", "r²SCAN+rVV10 search for saddles and their ends in our DFT code, with the learned potential PET-MAD choosing the steps (141 atoms): 5,408 s on 16 vCPUs (Intel Xeon).", "search for the lowest product with the learned potential PET-MAD and D3(BJ) (141 atoms): 388 s on 16 vCPUs (AMD EPYC).", "rev-vdW-DF2 single point of a molecule in our DFT code, with a search for lower electronic states (13 atoms): 50 s on 8 vCPUs (Intel Xeon).", "RPBE single point of a molecule in our DFT code, with a search for lower electronic states (13 atoms): 12 s on 8 vCPUs (AMD EPYC).", "HSE06-D3(BJ) single point of a molecule in our DFT code, with a search for lower electronic states (13 atoms): 27 s on 8 vCPUs (AMD EPYC).", "ωB97M-V single point of a molecule in our DFT code, with a search for lower electronic states (13 atoms): 71 s on 8 vCPUs (AMD EPYC).", "rev-vdW-DF2 single point in our DFT code, with a search for lower electronic states (128 atoms): 68 s on 16 vCPUs (AMD EPYC).", "RPBE single point in our DFT code, with a search for lower electronic states (128 atoms): 93 s on 16 vCPUs (Intel Xeon).", "HSE06-D3(BJ) single point in our DFT code, with a search for lower electronic states (128 atoms): 14 s on one H200.", "ωB97M-V single point in our DFT code, with a search for lower electronic states (128 atoms): 31 s on one H200.", "rev-vdW-DF2 single points on 3 structures in our DFT code, with a search for lower electronic states (141 atoms): 257 s on 16 vCPUs (Intel Xeon 6975P-C).", "RPBE single points on 3 structures in our DFT code, with a search for lower electronic states (141 atoms): 342 s on 16 vCPUs (Intel Xeon).", "HSE06-D3(BJ) single points on 3 structures in our DFT code, with a search for lower electronic states (141 atoms): 68 s on one H100.", "ωB97M-V single points on 3 structures in our DFT code, with a search for lower electronic states (141 atoms): 145 s on one H100.", "r²SCAN+rVV10 force constants by finite differences in our DFT code, 4 runs (128 to 141 atoms): 565 to 1,709 s each on 16 vCPUs (AMD EPYC, AMD EPYC 9755).", "r²SCAN+rVV10 force constants by finite differences in our DFT code (13 atoms): 367 s on 8 vCPUs (Intel Xeon)."]}